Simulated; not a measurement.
{"formula": "Zr3N4", "space_group": "I-43d", "property": "point defect", "of": {"defect": "Cr on Zr's site"}, "method": {"name": "HSE06 supercell at one k-point, with the atoms held where r²SCAN left them after a search in PBEsol, and corrected for its size", "program": "VASP 6.6.1, with our DFT code for the band gap and the permittivities, and pydefect 0.10.1 for the correction", "known_error": "Twelve levels of V to Ni in five semiconductors, none an oxide or halide, lay 0.2 eV too near the valence band on average and up to 0.75."}, "notes": ["Only the nearest neighbours are listed, so longer bonds may be left out.", "The remaining notes are on the crystal's structure and ground state.", "The measured crystal that matches it was made under high pressure, and may be only metastable at normal pressure.", "A real form can lie above another if it is made at high pressure or temperature. DFT can also misrank two forms, as r²SCAN puts rutile above anatase, and hcp Co above bcc."], "caution": "Some of these results are doubtful; see the notes after them.", "structure": {"cell": {"a": 6.776}, "sites": [["Zr", "12a", 0.375, 0, 0.25], ["N", "16c", 0.0647, 0.0647, 0.0647]], "relaxed_in": "r²SCAN", "starting_structure": "a measured one from the Crystallography Open Database"}, "values": {"host_band_gap_eV": 1.56, "stable_charges": [0, -1, -2], "transition_levels": [{"charges": "0/-1", "above_valence_band_eV": 0.21, "below_conduction_band_eV": 1.36}, {"charges": "-1/-2", "above_valence_band_eV": 1.53, "below_conduction_band_eV": 0.03}]}, "ground_state": {"method": "r²SCAN", "program": "our DFT code", "energy_above_hull_meV_per_atom": 61, "magnetic_order": "none"}, "notes_on_the_results": {"notes": ["Charges from +2 to −2 were calculated, in a supercell of 56 atoms whose images lie 9.6 Å apart. There, at one mean-value k-point, away from Γ, VASP relaxed 27 defect structures with PBEsol, and then, with r²SCAN, the best at each charge that the defect held. A relaxation stops, often at its first step in the second functional, once it is predicted to gain under 4 meV more in the first or 8 meV in the second, and that gain is counted. One that runs out of steps may have up to 50 meV left. The size correction (after Kumagai and Oba) uses a static permittivity of 44.", "VASP then ran HSE06 on five of the defect's structures and on the perfect cell, with the atoms held. Those are the states that were stable in r²SCAN or might become so, and the hybrid hasn't tested any other charge. The valence-band top is the perfect cell's highest level, moved by r²SCAN's step from its k-point to the true top, and the gap of 1.6 eV is HSE06's by our DFT code.", "As the Fermi level rises through the gap, the defect's charge goes from 0 to −1, then −2. (0/−1) lies 0.21 eV above the valence-band top and 1.36 eV below the conduction-band bottom. (−1/−2) lies 1.53 eV above the valence-band top and 0.03 eV below the conduction-band bottom. No positive state was found to be stable in the gap (though the crossing (+1/0) lies only 0.06 eV inside the valence band).", "Counting from the valence-band top, the study from r²SCAN's energies, in the same gap, has (+1/0) at 0.33 eV; (0/−1) at 0.56 eV.", "At a charge of 0, with two unpaired electrons and 85% of the atoms' spin on one Cr, it has 6 N at 2.05 to 2.15 Å, where Zr had 8 N at 2.22 to 2.49 Å (of which 2 N are now 2.93 Å away), and lies 0.4 Å off the site. At a charge of −1, with three unpaired electrons and 93% of the atoms' spin on one Cr, it has 6 N at 2.10 to 2.25 Å, where Zr had 8 N at 2.22 to 2.49 Å (of which 2 N are now 3.04 Å away), and lies 0.5 Å off the site. At a charge of −2, with four unpaired electrons and 91% of the atoms' spin on one Cr, it has 8 N at 2.14 to 2.65 Å, where Zr had 8 N at 2.22 to 2.49 Å.", "Where Cr has a partly filled d or f shell, its levels are less sure, since its structures and spins are r²SCAN's, and a hybrid too can misplace such a shell. That near the conduction-band bottom, and at so high a charge, (−1/−2) may not lie in the gap at all, given the error of the correction for the cell's size.", "The remaining notes are on the crystal's structure and ground state.", "The crystal lies 61 meV per atom above another structure of this formula, one from the Materials Project in space group Pnma.", "At its size, the gap in r²SCAN is typically 20 to 40% too narrow, by our tests, and can be under half the real one."]}, "run_times": {"this_property": ["Our DFT code, r²SCAN single point (14 atoms, 4×4×4 k-mesh): 8 s on 4 vCPUs (AMD EPYC).", "Our DFT code, HSE06 single point with band energies (14 atoms, 5×5×5 k-mesh, bands at 1 k-point): 42 s on 16 vCPUs (AMD EPYC).", "Our DFT code, r²SCAN single point with band energies (14 atoms, 5×5×5 k-mesh, bands at 4 k-points): 7 s on 4 vCPUs (AMD EPYC).", "Our DFT code, r²SCAN DFPT Γ-point phonons, permittivity and Born charges with their ground state (14 atoms, 6×6×6 k-mesh, further k-points of its own for the field's response): 42 s on 16 vCPUs (AMD EPYC).", "pydefect, finite-size charge corrections, 28 runs: 2 to 3 s each on 4 vCPUs, summing to 67 s.", "Its runs, timed or not, include those on the perfect crystal, and the semilocal search for the defect's structures."]}}